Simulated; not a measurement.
{"formula": "Mg3ZnGa4", "space_group": "C2/m", "property": "optical response and colour of a metal", "method": {"name": "r²SCAN", "program": "dft", "known_error": "In our tests on 21 metals, its reflectance near 633 nm missed the measured one by 4 percentage points in the median, but by 19 to 28 in copper, TiN and AuAl₂, and in an earlier test by 38 in VN."}, "notes": ["The spectrum is that of independent particles, without local fields or spin–orbit coupling. The free electrons' damping isn't calculated, but taken as 0.1 eV. The transitions between bands are smeared by 0.1 eV, and their lifetimes, which would smooth peaks and dips, are left out.", "A reflectance is a flat surface's at normal incidence, and the colour is that of its mirror reflection in daylight. They and ε are means over polarisations. The film is free-standing and has that mean ε, and the sunlight is AM1.5G. The sphere is far smaller than the wavelength, and a value for a range is a mean over photon energy. The dip is the lowest clear local minimum from 390 to 750 nm, and its place is only rough.", "The lowest plasmon is taken as the first energy at which ε₁ rises through zero with an ε₂ under 2, or under 5 if that zero is sharp. The strongest peak of energy loss can lie far higher. Over 8 eV ε₁ often grazes zero, so the plasmon can be many eV wide, and another zero could have counted. Its energy hasn't been tested against measurement."], "values": {"unscreened_plasma_energy_of_free_electrons_eV": 7.34, "least_unscreened_plasma_energy_over_polarisations_eV": 6.18, "polarisation_of_plasmon_and_onset": "in the direction in which the crystal conducts best", "lowest_plasmon_eV": 13.11, "interband_onset_eV": null, "reflectance_percent": {"450 nm": 78, "550 nm": 76, "633 nm": 73, "650 nm": 73}, "permittivity_at_633_nm": {"ε1": -19, "ε2": 34}, "dip_in_reflectance": {"wavelength_nm": 690, "reflectance_percent": 72}, "interband_ε2": {"0.5 eV": 103, "0.75 eV": 61, "1 eV": 48, "1.25 eV": 38, "1.5 eV": 35, "2 eV": 33, "3 eV": 11, "5 eV": 2.4}, "plasmonic_quality_−ε1/ε2_at_633_nm": 0.57, "colour_CIELAB": {"L*": 90, "a*": -1, "b*": -2, "C*": 2}, "sunlight_absorbed_by_an_opaque_piece_percent": 22, "daylight_through_a_10_nm_film_percent": 11, "width_of_hyperbolic_range_eV": 0.0, "absorption_of_a_small_sphere_in_water_um2_per_um3": {"400 to 700 nm": 7.3, "700 to 1350 nm": 2.7}, "mean_interband_ε2_from_800_to_2500_nm": 52}, "structure": {"cell": {"a": 19.71, "b": 4.236, "c": 3.609, "beta": 96.66}, "sites": [["Mg", "2a", 0, 0, 0], ["Mg", "4i", 0.1342, 0, 0.6011], ["Zn", "2d", 0, 0.5, 0.5], ["Ga", "4i", 0.2736, 0, 0.7793], ["Ga", "4i", 0.4031, 0, 0.9186]], "relaxed_in": "r²SCAN", "starting_structure": "a calculated one from the Alexandria database"}, "ground_state": {"method": "r²SCAN", "program": "dft", "energy_above_hull_meV_per_atom": 104, "magnetic_order": "none"}, "notes_on_the_results": {"notes": ["The free electrons' plasma energy is 7.34 eV (8.6 perpendicular to the ab plane, 7.1 along b and 6.2 along a). The plasmon is given for light polarised in the direction in which the crystal conducts best. With the transitions between bands, the lowest plasmon lies at 13.11 eV, where that polarisation's ε₁ rises through zero and ε₂, with the free electrons' part, is 0.19.", "For light polarised in the direction in which the crystal conducts best, the ε₂ of the transitions between bands is already over 1 at 0.3 eV, the lowest energy that is looked at, so no onset is given. A clear window, in which it stays under 1 just above the plasmon, is looked for only where the plasmon lies under 5 eV.", "At 633 nm, by axis, ε is −28 + 31i at 48° from c, −23 + 34i at 41° from a and −6.0 + 36i along b. Depending on the polarisation, the reflectance runs from 66 to 78%, a contrast of 13 points by the unrounded values.", "The absorption of a small sphere of it in water has no strong, clear peak between 0.5 and 5 eV, but rises to 71 μm² per μm³ by 5 eV. The sphere's plasmon needs ε₁ near −3.5 and a small ε₂."]}, "run_times": {"this_property": ["r²SCAN single point with independent-particle optics (8 atoms, 432 k-points, 94 bands, k·p interpolation between the k-points): 65 s on 4 vCPUs (AMD EPYC)."]}}